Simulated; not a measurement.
{"material": "amorphous SiO₂", "defect": "Ga in place of Si", "method": "These results are calculated by density functional theory, in the hybrid HSE06 unless a key names another functional. The film is modelled by 6 periodic cells, with no surface, which were chosen from 12 for a low energy, a wide gap and few dangling bonds. First the learned potential PET-MAD-S 1.6 quenched them from the melt at about 80 K/ps, with springs to keep hot anions from pairing. r²SCAN then aged each by keeping whichever of over 100 local disturbances lowered it, and r²SCAN+rVV10 relaxed it to zero stress. Plain r²SCAN then relaxed its atoms once more. Each site is a random Si atom of a cell. The film only relaxes about the defect, and isn't melted or annealed with it, so an impurity that was there during growth may be bonded otherwise. Our plane-wave PAW DFT code relaxed each charge at fixed volume and spin, first in r²SCAN (500 eV) from distorted starts and from the neighbouring charges' structures, and then in HSE06 (450 eV) from the best of those, at the k-point (¼, ¼, ¼), with Γ too for the band edges. Spin–orbit coupling and zero-point motion are left out. Charged cells have Kumagai and Oba's correction, and vertical levels that of Gake et al., both in our own code, with the film's dielectric constants from perturbation theory in r²SCAN, at Γ in one to three of its cells.", "known_error": "In our tests, mostly on vacancies, H and main-group guests in oxides and nitrides, a site's thermodynamic level in HSE06 moved by 0.05 eV in VASP at the same structures (root mean square), by 0.2 in a cell four times as large, and by 0.2 with 60% more starts, which moved a mean of six sites by 0.1. Most hardly moved, and a few by 1 eV or more. Those starts moved HSE06's vertical levels by 0.4 eV, and formation energies in both HSE06 and r²SCAN by 0.2, apart from two sites in Si₃N₄. Where we compared them, HSE06's gaps of such cells lay from about 1.5 eV under measured ones (SiO₂ and AlN) to about 1 over (Nb₂O₅), so whether a level near an edge is in a real film's gap isn't settled.", "check_against_measurements": "In HSE06, eleven vertical levels in amorphous oxides were 0.9 eV from measured absorption, photoemission and detrapping energies (root mean square), which misses our bar of 0.6, though an absorption also has the attraction that these leave out. The error in a change was 1.2 eV, against 2.1 for predicting none. HSE06's thermodynamic levels in two silicate glasses failed against redox potentials in melts: under 80% of pairs were in order, and changes were worse than predicting none. A melt compensates each charge and these cells don't, and the errors follow the defect's charge, by about 1 eV for each unit.", "warnings": ["Some of these results are doubtful; see the notes after them."], "definitions": "A level is the Fermi level at which two relaxed charges are equal in energy, whatever barrier lies between them. A vertical level keeps the atoms of its first charge, and has no attraction between electron and hole. Each method's edges are its own highest filled and lowest empty levels of the same cell with nothing added. They can be tail states, and they and the film's own traps can lie on the miscoordinated atoms that a fast quench leaves. U is the level at which a charge gains an electron less that at which it loses one. It is given only at sites where every carrier is on or beside the defect, and the spin on the Ga changes in both steps with no bond between anions made or broken, so its mean needn't be the difference of the mean levels. A carrier counts as spread if under about half of it lies in a sphere of 15 atoms' volume. So small a cell can't hold a shallow, hydrogen-like state. A state with no unpaired electron is spin-restricted. Each method has its own state of each charge, which is the lowest that it found, except that one with a spread carrier has to be 0.7 eV lower to count, and one with a carrier trapped elsewhere 0.5 eV. Charges that weren't tried can be lower, as the film itself can trap further carriers. A bond is any contact within 0.45 Å of the covalent radii's sum that no third atom bridges at over 80°. Formation energies have the Fermi level at the method's own valence edge, and exchange atoms with α-Ga and Si. They leave out what the glass itself gained, where undoing the defect shows a gain. If the Ga held all the change, its formal valence would be the charge plus 4. An atom's spin or share is that in its Voronoi cell.", "charges_tried": ["0", "−1", "−2"], "charges_left_out_as_too_large_for_the_cell": ["−3"], "site": "3 of 6", "place_angstrom": [1.28, 7.89, 5.18], "bonds_of_the_Si_that_was_there_in_r2scan": "O at 1.61, O at 1.61, O at 1.62, O at 1.62 Å", "the_host_cells_atoms_by_number_of_bonds_in_r2scan": {"O": {"2": 72}, "Si": {"4": 36}}, "structure_before_relaxing_made_from_the_r2scan_host": {"lattice_angstrom": [[11.573, 0.278, -0.173], [0.278, 11.647, -0.398], [-0.173, -0.398, 12.012]], "positions_angstrom": {"O1": [11.55, 1.8, 0.83], "O2": [6.22, 11.76, 7.34], "O3": [9.06, 4.94, 7.55], "O4": [9.46, 1.67, 4.5], "O5": [2.82, 9.29, 10.07], "O6": [7.83, 0.16, 9.58], "O7": [5.97, 9.45, 3.18], "O8": [5.04, 8.09, 9.3], "O9": [9.36, 8.62, 0.98], "O10": [10.92, 0.62, 6.37], "O11": [7.13, 5.08, 9.16], "O12": [0.29, 8.32, 0.13], "O13": [6.18, 2.17, 6.28], "O14": [11.46, 4.52, 8.47], "O15": [6.84, 6.25, 6.73], "O16": [9.42, 6.23, 2.07], "O17": [9.95, 2.42, 8.13], "O18": [7.97, 3.73, 5.26], "O19": [4.25, 6.67, 6.3], "O20": [4.4, 7.66, 2.12], "O21": [3.64, 11.32, 11.55], "O22": [7.16, 9.54, 8.37], "O23": [1.06, 10.72, 11.32], "O24": [9.03, 8.34, 3.58], "O25": [0.81, 1.28, 8.5], "O26": [10.84, 4.31, 1.14], "O27": [2.21, 3.88, 9.85], "O28": [11.27, 8.5, 5.04], "O29": [9.69, 3.98, 3.41], "O30": [7.28, 8.12, 10.61], "O31": [9.84, 0.25, 11.17], "O32": [7.1, 7.46, 2.0], "O33": [9.38, 9.54, 9.69], "O34": [6.67, 11.41, 4.75], "O35": [1.03, 6.26, 1.43], "O36": [5.77, 2.05, 1.22], "O37": [2.91, 9.65, 0.79], "O38": [0.55, 5.64, 10.83], "O39": [10.62, 11.47, 8.32], "O40": [3.7, 2.53, 2.79], "O41": [3.81, 9.52, 7.5], "O42": [4.88, 0.26, 3.14], "O43": [10.87, 10.9, 0.81], "O44": [11.3, 9.16, 2.58], "O45": [2.97, 0.24, 9.46], "O46": [2.83, 4.79, 7.46], "O47": [3.2, 2.32, 7.94], "O48": [2.83, 7.27, -0.07], "O49": [8.33, 0.5, 6.56], "O50": [5.54, 6.06, 10.92], "O51": [5.14, 8.74, -0.09], "O52": [2.07, 9.24, 5.57], "O53": [10.55, 3.68, 5.95], "O54": [6.18, 2.53, 3.71], "O55": [4.28, 10.4, 4.9], "O56": [2.76, 7.27, 8.41], "O57": [4.34, 1.89, 10.96], "O58": [8.51, 7.28, 8.47], "O59": [1.81, 7.33, 3.75], "O60": [1.57, 6.69, 6.22], "O61": [5.64, 11.17, 9.85], "O62": [9.91, 10.68, 4.3], "O63": [0.06, 3.0, 11.02], "O64": [4.72, 4.18, 9.17], "O65": [2.75, 4.99, 2.92], "O66": [5.87, 7.0, 4.3], "O67": [11.7, 5.56, 3.37], "O68": [1.82, 3.33, 1.11], "O69": [5.49, 4.56, 5.28], "O70": [2.43, 0.01, 6.89], "O71": [6.23, 3.59, 11.29], "O72": [4.28, 4.17, 0.85], "Si73": [10.28, 3.91, 7.55], "Si74": [9.55, 11.15, 9.48], "Si75": [2.54, 10.13, 11.44], "Si76": [1.23, 6.99, 0.02], "Si77": [10.85, 9.31, 1.02], "Si78": [2.36, 0.97, 8.18], "Si79": [3.82, 8.29, 0.74], "Si80": [5.73, 7.65, 10.69], "Si81": [9.57, 0.42, 5.51], "Si82": [10.37, 9.19, 3.91], "Si83": [8.11, 8.6, 9.3], "Si84": [7.85, 5.89, 7.96], "Si85": [3.59, 8.6, 8.82], "Si86": [5.63, 6.13, 5.65], "Si87": [6.75, 11.07, 8.69], "Si88": [8.7, 7.67, 2.13], "Si89": [5.91, 4.7, 10.13], "Si90": [0.65, 4.19, 10.08], "Si91": [2.87, 6.34, 7.09], "Si92": [5.47, 10.8, 3.89], "Si93": [10.89, 1.11, 7.92], "Si94": [5.82, 7.87, 2.92], "Si95": [3.24, 10.19, 6.12], "Si96": [6.72, 0.65, 6.44], "Si97": [4.03, 0.35, 10.66], "Si98": [0.32, 3.05, 0.6], "Si99": [9.45, 3.27, 4.8], "Si100": [10.43, 5.05, 2.49], "Si101": [5.29, 3.13, 0.09], "Si102": [1.47, 5.98, 2.95], "Si103": [3.26, 3.78, 8.63], "Si104": [3.12, 3.77, 1.92], "Si105": [5.14, 1.8, 2.71], "Si106": [6.44, 3.27, 5.12], "Si107": [11.2, 0.36, 0.21], "Ga108": [1.28, 7.89, 5.18]}}, "gap_in_hse06_ev": 7.48, "gap_in_r2scan_ev": 6.37, "levels": [{"charges": "0/−1", "above_valence_edge_in_hse06_ev": 1.84, "below_conduction_edge_in_hse06_ev": 5.63, "above_valence_edge_in_r2scan_ev": 1.11, "notes_on_hse06": ["Here the spin changes on the atoms beside the Ga, and hardly on the Ga itself."]}, {"charges": "−1/−2", "above_valence_edge_in_hse06_ev": null, "below_conduction_edge_in_hse06_ev": null, "notes_on_hse06": ["Here there is no value, as a carrier is spread over the cell at charge −2."]}], "vertical_levels": [{"from_charge": "0", "to_charge": "−1", "above_valence_edge_in_hse06_ev": 3.79, "below_conduction_edge_in_hse06_ev": 3.69}, {"from_charge": "−1", "to_charge": "0", "above_valence_edge_in_hse06_ev": 0.6, "below_conduction_edge_in_hse06_ev": 6.88}], "states_in_hse06": [{"charge": "0", "unpaired_electrons": 1, "carriers": "on or beside the defect", "lowest_of_the_charges_tried_at_fermi_levels": "below 1.84 eV", "formation_energy_in_r2scan_ev": 5.87, "bonds_of_the_added_Ga": "O at 1.75, O at 1.78, O at 1.85, O at 1.90 Å", "atoms_with_most_spin": [{"atom": "O59", "spin": 0.52, "from_the_added_atom_angstrom": 1.9, "bonds": "Si at 1.64, Ga at 1.90 Å"}, {"atom": "O60", "spin": 0.44, "from_the_added_atom_angstrom": 1.9, "bonds": "Si at 1.64, Ga at 1.85 Å"}], "other_minima": [{"uncorrected_energy_over_this_in_hse06_ev": 0.48, "unpaired_electrons": 1}], "unpaired_electrons_tried_in_either_method": [1], "starts": {"HSE06": 3, "r²SCAN": 9}, "largest_force_ev_per_angstrom": 0.024, "relaxed_positions_of_atoms_that_moved_over_0.15_angstrom": {"O8": [4.94, 8.0, 9.23], "O12": [0.31, 8.26, 0.33], "O13": [6.04, 2.15, 6.21], "O24": [8.82, 8.36, 3.57], "O28": [10.84, 8.54, 5.28], "O29": [9.59, 4.08, 3.47], "O31": [9.76, 0.05, 11.34], "O34": [6.59, 11.31, 4.86], "O35": [1.2, 6.2, 1.53], "O43": [11.03, 10.88, 1.01], "O44": [11.21, 9.06, 2.78], "O52": [1.9, 9.53, 5.75], "O55": [4.2, 10.31, 4.77], "O56": [2.65, 7.45, 8.12], "O59": [1.95, 7.19, 3.88], "O60": [1.64, 6.45, 5.94], "O62": [9.71, 10.74, 4.24], "O65": [2.76, 4.81, 3.06], "O70": [2.67, 0.19, 6.81], "Si77": [10.88, 9.29, 1.2], "Si82": [10.13, 9.19, 4.02], "Si91": [2.93, 6.37, 6.95], "Si102": [1.52, 5.84, 3.05], "Ga108": [1.03, 8.08, 5.29]}}, {"charge": "−1", "unpaired_electrons": 0, "lowest_of_the_charges_tried_at_fermi_levels": "above 1.84 eV", "formation_energy_in_r2scan_ev": 6.99, "correction_included_in_hse06_ev": 0.38, "bonds_of_the_added_Ga": "O at 1.80, O at 1.80, O at 1.82, O at 1.83 Å", "unpaired_electrons_tried_in_either_method": [0], "starts": {"HSE06": 1, "r²SCAN": 7}, "largest_force_ev_per_angstrom": 0.037, "relaxed_positions_of_atoms_that_moved_over_0.15_angstrom": {"O24": [8.88, 8.4, 3.54], "O26": [10.78, 4.2, 1.24], "O28": [10.98, 8.59, 5.18], "O29": [9.54, 4.19, 3.49], "O35": [1.04, 6.05, 1.35], "O44": [11.19, 9.2, 2.67], "O46": [2.99, 4.85, 7.55], "O49": [8.3, 0.67, 6.5], "O52": [1.99, 9.42, 5.72], "O56": [2.72, 7.36, 8.29], "O59": [1.82, 7.37, 3.54], "O60": [1.57, 6.45, 6.13], "O62": [9.73, 10.78, 4.23], "O64": [4.73, 4.14, 9.34], "O70": [2.65, 0.12, 6.87], "Si82": [10.21, 9.25, 3.98]}}, {"charge": "−2", "unpaired_electrons": 1, "carriers": "some spread over the cell", "bonds_of_the_added_Ga": "O at 1.80, O at 1.81, O at 1.82, O at 1.84 Å", "atoms_with_most_spin": [{"atom": "O71", "spin": 0.03, "from_the_added_atom_angstrom": 8.8, "bonds": "Si at 1.63, Si at 1.64 Å"}], "unpaired_electrons_tried_in_either_method": [1], "starts": {"HSE06": 2, "r²SCAN": 11}, "largest_force_ev_per_angstrom": 0.014, "relaxed_positions_of_atoms_that_moved_over_0.15_angstrom": {"O24": [8.87, 8.39, 3.54], "O28": [10.96, 8.58, 5.19], "O29": [9.54, 4.18, 3.48], "O35": [1.04, 6.06, 1.35], "O44": [11.18, 9.19, 2.67], "O46": [2.98, 4.84, 7.54], "O49": [8.29, 0.67, 6.5], "O52": [1.96, 9.43, 5.74], "O59": [1.82, 7.37, 3.55], "O60": [1.56, 6.45, 6.14], "O62": [9.72, 10.77, 4.23], "O64": [4.74, 4.15, 9.34], "O70": [2.67, 0.12, 6.87], "Si82": [10.19, 9.24, 3.98]}}], "notes_on_the_results": {"warnings": ["HSE06 often shares a hole between two O in silica, as at five of our six sites of Al there, where spin resonance finds it on one."]}}